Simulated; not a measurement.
{"formula": "Cs2WCl6", "space_group": "Fm-3m", "property": "effective masses", "method": {"name": "r²SCAN+U+rVV10 without spin–orbit coupling or phonons, as the bare bands' conductivity masses, averaged over each edge's carriers at 300 K", "program": "The DFT code and BoltzTraP2 26.3.1"}, "notes": ["The distance to the next band is the least at one k-point, among the states within 0.1 eV of the edge.", "The masses are averaged over magnetic domains.", "Spin–orbit coupling on its heavy atoms can change the masses markedly.", "The moments are held in their order, which a real crystal may have lost at 300 K. Another order, even of nearly the same energy, can halve or double a heavy mass.", "These masses can depend strongly on the U, and with the same U two codes differed by a quarter in one of our tests. Real carriers in such a crystal may hop as small polarons, which are left out.", "The remaining notes are on the crystal's structure and ground state.", "The magnetic orders were compared without spin–orbit coupling, which is strong on W, and can change which is lowest.", "r²SCAN+U+rVV10 can choose the wrong magnetic order, or give one to a crystal that really has none."], "caution": "Some of these results are doubtful; see the notes after them.", "structure": {"cell": {"a": 10.206}, "sites": [["Cs", "8c", 0.25, 0.25, 0.25], ["W", "4a", 0, 0, 0], ["Cl", "24e", 0.2354, 0, 0]], "relaxed_in": "r²SCAN+U+rVV10 (U = 3 eV on W)", "starting_structure": "a measured one from the Crystallography Open Database"}, "values": {"electron_mass_mₑ": 14, "electron_density_of_states_mass_mₑ": 7.1, "effective_density_of_conduction_states_at_300_K_per_cm3": 4.8e+20, "distance_to_the_next_conduction_band_of_its_spin_eV": 0.92, "hole_mass_mₑ": 6.3, "hole_density_of_states_mass_mₑ": 6.0, "effective_density_of_valence_states_at_300_K_per_cm3": 3.7e+20, "distance_to_the_next_valence_band_of_its_spin_eV": 0.01}, "ground_state": {"method": "r²SCAN+U+rVV10", "program": "dft", "energy_above_hull_meV_per_atom": 0, "magnetic_order": "antiferromagnetic"}, "notes_on_the_results": {"notes": ["The magnetic cell is twice as large as the crystal's primitive cell. That folds the bands, so the next band can be the same one, brought from another wavevector.", "The remaining notes are on the crystal's structure and ground state.", "The spins lie 7.2 Å or more apart and hardly couple, so they would be paramagnetic at all but the lowest temperatures.", "The gap in r²SCAN+U+rVV10 may be too narrow, but a U on Mo or W can also open a gap in a crystal that is really a metal."], "on_the_method": {"known_error": "We have no test on magnets or on bands as narrow as its electrons' and holes', whose masses depend strongly on the functional and the U, and whose real carriers often hop as small polarons."}}, "run_times": {"this_property": ["r²SCAN+U+rVV10 single point with band energies, 5 runs (18 atoms, 108 k-points, spin-polarised): from 19 s (bands at 32 k-points) to 76 s (bands at 320 k-points) on 16 vCPUs (AMD EPYC), summing to 4.2 min.", "BoltzTraP2, band interpolation and Boltzmann transport (18 atoms, 6 bands, 235 irreducible k-points): 3 s on 4 vCPUs (AMD EPYC).", "Together these used 68 vCPU-minutes."]}}